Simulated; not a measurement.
{"material": "amorphous Ge₁₈Sn₁₃Sb₆Se₆₃", "nominal_atomic_percent": {"Ge": 18.0, "Sb": 6.0, "Se": 63.0, "Sn": 13.0}, "how_its_cells_were_made": "A learned potential (a NEP) cooled 6 melts of about 100 atoms (starting temperature 1200 K) at 0.7 K/ps, under 0.3 GPa, and another, PET-MAD, annealed them. VASP, in r²SCAN+rVV10 without spin, then relaxed each glass's atoms and volume at 0 K. The melts were cooled under a load, which was chosen to bring six trial glasses near their measured densities. So fast a quench leaves more disorder than a real glass has, and the composition may really crystallise or unmix.", "cell": "Number 3 of 6. One cell's values scatter about the glass's.", "atoms_in_the_cell": {"Ge": 18, "Sb": 6, "Se": 63, "Sn": 13}, "structure": {"method": "A learned potential's quench, last relaxed in r²SCAN+rVV10 by our DFT code.", "cubic_cell_side_angstrom": 14.444, "positions_angstrom": {"Ge": [[13.9, 3.51, 0.11], [3.75, 9.84, 7.12], [5.57, 8.77, 14.28], [7.47, 12.4, 4.16], [9.32, 5.9, 7.12], [1.76, 8.34, 4.39], [12.76, 7.05, 8.09], [9.17, 14.12, 11.38], [7.92, 4.8, 10.42], [7.45, 1.51, 3.25], [13.81, 10.07, 13.37], [10.68, 14.35, 3.19], [1.67, 1.59, 6.12], [13.36, 9.28, 10.05], [4.14, 3.16, 4.32], [11.33, 11.81, 11.61], [1.63, 11.95, 4.7], [2.88, 1.08, 10.23]], "Sb": [[4.61, 4.35, 11.34], [11.58, 12.03, 5.77], [9.54, 2.02, 14.28], [13.89, 3.38, 10.79], [4.72, 9.65, 10.67], [12.16, 6.22, 1.16]], "Se": [[6.68, 10.15, 3.93], [1.65, 12.65, 2.48], [8.51, 0.79, 9.4], [9.86, 12.09, 3.66], [11.5, 9.85, 12.9], [10.12, 4.11, 11.06], [7.61, 2.92, 1.34], [7.73, 0.47, 13.06], [6.8, 13.54, 6.03], [10.22, 6.79, 14.0], [8.95, 10.93, 0.54], [1.85, 3.14, 9.71], [5.05, 12.19, 10.84], [11.44, 14.15, 12.07], [11.9, 3.58, 1.43], [3.5, 7.95, 13.61], [3.05, 14.22, 13.64], [3.37, 8.79, 2.82], [2.22, 10.6, 8.77], [10.47, 8.42, 3.21], [9.52, 1.51, 4.4], [4.44, 4.64, 2.49], [14.2, 12.36, 13.71], [14.14, 9.01, 1.01], [9.7, 3.57, 6.9], [12.76, 14.07, 4.19], [6.37, 2.7, 5.04], [14.01, 2.65, 5.17], [2.98, 1.15, 3.98], [5.2, 10.91, 0.78], [0.65, 9.0, 11.66], [6.85, 5.24, 12.46], [12.84, 1.63, 9.16], [1.11, 3.17, 1.76], [12.69, 11.52, 9.72], [2.84, 4.42, 13.34], [6.55, 3.61, 8.94], [7.81, 6.46, 5.36], [11.32, 6.84, 6.23], [3.23, 4.23, 6.3], [9.64, 10.1, 6.98], [3.06, 7.75, 6.31], [0.24, 6.52, 4.03], [14.42, 5.37, 8.29], [6.89, 9.1, 12.24], [0.65, 13.5, 6.32], [10.8, 14.4, 0.87], [10.61, 13.7, 7.36], [0.17, 10.09, 4.77], [4.38, 0.93, 12.1], [6.77, 13.83, 2.36], [9.02, 11.73, 10.99], [8.33, 6.85, 9.14], [14.09, 8.97, 7.83], [6.73, 7.31, 1.29], [3.87, 11.74, 5.61], [11.78, 7.52, 10.21], [3.93, 6.47, 10.07], [4.24, 0.51, 8.3], [14.01, 1.83, 12.89], [13.92, 5.74, 13.7], [5.84, 9.51, 8.2], [1.23, 13.82, 10.3]], "Sn": [[5.59, 6.1, 7.99], [2.55, 13.04, 8.07], [9.0, 8.5, 1.09], [3.61, 2.56, 0.7], [2.15, 5.87, 1.2], [2.48, 10.16, 0.63], [0.68, 4.75, 5.87], [8.66, 8.89, 4.97], [6.99, 11.78, 13.23], [13.54, 11.69, 1.92], [8.28, 12.4, 7.98], [2.59, 12.04, 12.16], [10.45, 2.51, 9.11]]}}, "density": {"method": "The volume that VASP's r²SCAN+rVV10 gave after the learned potential's quench.", "known_error": "It was about 4% under the measured density in 32 chalcogenide glasses and films.", "g_per_cm3": 4.71}, "thermal_conductivity": {"method": "Calculated by the harmonic theory of Allen and Feldman, in r²SCAN+rVV10 without spin, by our plane-wave PAW DFT code. That relaxed the cell's atoms again at its volume, to 0.003 eV/Å, and found its force constants by perturbation theory, at 300 eV and Γ. They were interpolated to 4×4×4 wavevectors, with the long-ranged forces of the Born charges. A mode's diffusivity sums its couplings to the others by the heat flux, and we gave that sum's delta function a Gaussian's standard deviation of 0.37 meV, which is four spacings of the lower half of the modes. The modes have Bose–Einstein statistics, and the structure is frozen at every temperature. Anharmonicity, the long free paths of sound waves, any electrons' heat and a film's interfaces are left out.", "known_error": "It usually reads low, and it failed its check on changes. For about 35 chalcogenide glasses and films at room temperature, it gave a median of about 0.75 of the measured value, and 0.6 to 1.15 for eight in ten. Most bulk selenides read about 0.7, as did Ge₂Sb₂Te₅, the best-measured film, while one laboratory's films and two Te-rich glasses mostly read high. It followed the changes among bulk Ge–Ga–Se glasses, but among like tellurides it did worse than assuming none. Other temperatures are unchecked, and many such glasses soften or crystallise below 600 K.", "at_300_k_w_per_m_k": 0.157, "along_x_y_and_z_at_300_k_w_per_m_k": [0.139, 0.158, 0.174], "by_temperature_w_per_m_k": {"100 K": 0.141, "150 K": 0.15, "200 K": 0.154, "250 K": 0.156, "300 K": 0.157, "400 K": 0.158, "500 K": 0.158, "600 K": 0.159}}, "dielectric_response": {"method": "Perturbation theory in r²SCAN+rVV10 by our DFT code, on one shifted k-point, with the ions' part from the harmonic modes at Γ. One soft mode can dominate that part in a cell.", "known_error": "These weren't checked against measurements, and defect levels in a quenched cell's gap can inflate them. In 99 chalcogenide cells the electronic constant was a median 6% above that of a method in VASP, and the static one 9%. In this cell, the program warned that the k-points may be too few for this response.", "electronic_dielectric_constant": 8.12, "static_dielectric_constant": 14.4, "mean_born_charges_e": {"Ge": 2.47, "Sb": 2.94, "Se": -1.6, "Sn": 3.0}}, "run_times": ["r²SCAN+rVV10 relaxation, perturbation theory with a field and Allen–Feldman sums in our DFT code (100 atoms): 982 s on 16 vCPUs (AMD EPYC)."]}